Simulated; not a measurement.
{"formula": "Y2FeCo", "space_group": "Amm2", "property": "Bader charges", "method": {"name": "r²SCAN, with Bader's analysis of the density", "program": "our DFT code", "known_error": "In our tests on over 100 crystals, our DFT code's and VASP's mean charges of an element differed by 0.01 e in the median, and by about 0.3 e at most, in perchlorates, where our DFT code's match a calculation with all the electrons."}, "notes": ["A Bader charge is not an oxidation state: in a salt it's usually smaller, and in an alloy it also counts how the atoms share the space.", "Our own script averages the atoms' charges, and gives any maximum of the density on a bond between two like atoms of a non-metal or metalloid to those atoms.", "Electrons between the atoms, as in an electride, count as an atom's unless the density has a maximum there.", "The remaining notes are on the crystal's structure and ground state.", "r²SCAN puts the magnetic metals Cr, Fe and Co too low in energy beside many of their compounds, so one that has been made can seem unstable, most of all where that element is among its competing phases.", "r²SCAN can give a metal moments that are too large, or that the real one lacks, and can choose the wrong order."], "caution": "The crystal's structure or ground state is in some doubt; see the notes after the results.", "values": {"mean_charges_e": {"Y": 1.43, "Fe": -1.27, "Co": -1.59}, "mean_basin_volumes_Å3": {"Y": 18.0, "Fe": 24.6, "Co": 24.9}}, "structure": {"cell": {"a": 3.738, "b": 4.311, "c": 10.604}, "sites": [["Y", "2a", 0, 0, 0], ["Y", "2b", 0.5, 0, 0.2857], ["Fe", "2a", 0, 0, 0.6995], ["Co", "2b", 0.5, 0, 0.5773]], "relaxed_in": "r²SCAN", "starting_structure": "a calculated one from the Alexandria database"}, "ground_state": {"method": "r²SCAN", "program": "our DFT code", "energy_above_hull_meV_per_atom": 119, "magnetic_order": "antiferromagnetic"}, "notes_on_the_results": {"notes": ["The remaining notes are on the crystal's structure and ground state.", "Another structure of this formula, one from Alexandria in space group R3m, lies 29 meV per atom below the crystal.", "In its magnetic order, a distortion strains the crystal by up to 0.5%, which is averaged out in the structure that is given."]}, "run_times": {"this_property": ["Our DFT code, r²SCAN single point with Bader charges (8 atoms, 486 k-points, spin-polarised): 95 s on 16 vCPUs (AMD EPYC)."]}}